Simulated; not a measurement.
{"formula": "MgMn5Ti(PO4)6", "space_group": "P1", "property": "relaxed structure and formation energy", "method": {"name": "r²SCAN+U (U = 1.7 eV on Mn and 1.4 eV on Ti)", "program": "dft", "known_error": "On oxides and halides with a U in our tests, it missed measured formation enthalpies by 0.03 eV per atom and volumes by 1% on average. Its competing phases and elements may have used any of our builds. Put on one zero, their energies agreed within 0.13 meV per atom in nine of ten, but about one magnetic run in fifty ended in another state."}, "notes": ["A learned potential took the relaxation's first steps, and DFT finished it. No distortion of lower symmetry was looked for, except any that an order of spins or orbitals brings, so the crystal may be unstable against one.", "The hull is built from a list of measured and predicted phases of these elements, in the same method. Most of those were relaxed by a learned potential and then loosely by DFT, which in a few left the potential's cell as it was.", "The energies of the metals with a U, and of O₂, F₂ and Cl₂, each have a shift that is fitted to measured formation enthalpies.", "A label such as Mn1 counts that element's sites, in the structure's order.", "The formation energy is relative to hcp Mg, Mn's fitted energy, Ti's fitted energy, black P (measured enthalpies usually start from red P or else from white P, which lies higher) and O₂'s fitted energy.", "In our tests on oxides of divalent Mn or Ni, the gap in r²SCAN with a U was mostly too narrow, by up to 1.8 eV.", "r²SCAN+U can choose the wrong magnetic order, or give one to a crystal that really has none."], "caution": "Some of these results are doubtful; see the notes after them.", "values": {"formation_energy_eV_per_atom": -2.469, "energy_above_hull_meV_per_atom": 82, "band_gap_eV": 0.55, "gap_is_direct": false, "least_direct_gap_eV": 0.94, "density_g_per_cm3": 3.28, "volume_Å3_per_atom": 12.56, "magnetic_order": "ferrimagnetic", "kind_of_order_is_decided_in_this_method": false, "net_moment_μB_per_formula_unit": 3.0, "dimensions_of_bonding": 3, "is_polar": true, "nearest_neighbours_Å": {"P–O": 1.5, "Ti–O": 1.85, "Mn–O": 1.88, "Mg–O": 2.0}, "neighbours": {"Mg": "6 O at 2.00 to 2.10 Å [MgO₆ trigonal prism]", "Mn1 and Mn2": "6 O at 1.88 to 2.32 Å [MnO₆ octahedron, uneven bonds, angles 75 to 104°]", "Mn3": "6 O at 2.10 to 2.30 Å", "Mn4": "6 O at 2.17 to 2.44 Å", "Mn5": "6 O at 2.07 to 2.32 Å [MnO₆ octahedron, uneven bonds, angles 79 to 99°]", "Ti": "6 O at 1.85 to 2.06 Å [TiO₆ octahedron, uneven bonds, angles 77 to 101°]", "P1, P2, P3, P4, P5 and P6": "4 O at 1.50 to 1.58 Å", "O1, O16 and O23": "1 P at 1.54 to 1.55 Å and 1 Ti at 1.85 to 1.87 Å (P–O–Ti 151 to 152°)", "O2, O9 and O22": "1 P at 1.50 to 1.52 Å and 1 Mn at 1.88 to 2.08 Å (P–O–Mn 148 to 151°)", "O3, O4, O18 and O21": "1 P at 1.53 Å, 1 Mg at 2.00 to 2.05 Å and 1 Mn at 2.14 to 2.32 Å", "O5, O6, O8 and O13": "1 P at 1.53 to 1.58 Å and 2 Mn (1 at 1.90 to 2.01 and 1 at 2.23 to 2.44 Å)", "O7 and O24": "1 P at 1.56 to 1.57 Å, 1 Mn at 1.95 to 2.02 Å and 1 Mg at 2.08 to 2.10 Å", "O10, O11, O14, O15 and O19": "1 P at 1.51 to 1.54 Å and 2 Mn at 2.07 to 2.32 Å", "O12, O17 and O20": "1 P at 1.55 Å, 1 Ti at 2.03 to 2.06 Å and 1 Mn at 2.23 to 2.28 Å"}, "shortest_distances_of_other_pairs_Å": {"Mg–Mn": 2.62, "Mn–Mn": 2.87, "Mn–Ti": 3.1}, "lowest_mixture_of_other_formulas": [{"formula": "MnPO4", "space_group": "P2_1/c", "share_of_atoms": 0.324, "formation_energy_eV_per_atom": -2.34, "structure_is_by_analogy": true}, {"formula": "MgTi2O2(PO4)2", "space_group": "P2_1/c", "share_of_atoms": 0.203, "formation_energy_eV_per_atom": -2.976, "structure_is_from": "the Materials Project"}, {"formula": "Mn3(PO4)2", "space_group": "P2_1/c", "share_of_atoms": 0.176, "formation_energy_eV_per_atom": -2.431, "structure_is_from": "the Materials Project"}, {"formula": "Mn2P2O7", "space_group": "C2/m", "share_of_atoms": 0.149, "formation_energy_eV_per_atom": -2.459}, {"formula": "MgMnP2O7", "space_group": "C2", "share_of_atoms": 0.149, "formation_energy_eV_per_atom": -2.666, "structure_is_from": "the Materials Project"}], "energy_above_that_mixture_meV_per_atom": 82}, "structure": {"cell": {"a": 8.596, "b": 8.631, "c": 8.666, "alpha": 88.29, "beta": 60.31, "gamma": 60.25}, "sites": [["Mg", "1a", -0.001, 0.0019, 0.001], ["Mn", "1a", 0.1957, 0.3957, 0.1867], ["Mn", "1a", 0.2353, 0.8692, 0.6374], ["Mn", "1a", 0.4833, 0.2531, 0.7599], ["Mn", "1a", 0.5134, 0.7344, 0.2246], ["Mn", "1a", 0.7454, 0.1202, 0.3632], ["Ti", "1a", 0.7975, 0.5944, 0.7955], ["P", "1a", 0.284, 0.4959, 0.4853], ["P", "1a", 0.2971, 0.6963, 0.9955], ["P", "1a", 0.6958, 0.788, 0.4967], ["P", "1a", 0.7145, 0.9888, 0.9762], ["P", "1a", 0.9932, 0.2089, 0.5046], ["P", "1a", 0.9968, 0.2991, 0.9996], ["O", "1a", 0.0481, 0.5894, 0.6527], ["O", "1a", 0.0846, 0.2602, 0.3261], ["O", "1a", 0.0928, 0.8635, 0.16], ["O", "1a", 0.1192, 0.1342, 0.8333], ["O", "1a", 0.1656, 0.3202, 0.9983], ["O", "1a", 0.182, 0.0132, 0.4733], ["O", "1a", 0.2924, 0.7513, 0.824], ["O", "1a", 0.3142, 0.5106, 0.9935], ["O", "1a", 0.3161, 0.4039, 0.3156], ["O", "1a", 0.3324, 0.6469, 0.4407], ["O", "1a", 0.4255, 0.3542, 0.5444], ["O", "1a", 0.491, 0.6672, 0.9933], ["O", "1a", 0.5241, 0.7957, 0.4686], ["O", "1a", 0.5415, 0.1494, 0.961], ["O", "1a", 0.6388, 0.9845, 0.5495], ["O", "1a", 0.679, 0.7121, 0.6642], ["O", "1a", 0.6878, 0.8234, 0.9817], ["O", "1a", 0.7129, 0.0325, 0.1472], ["O", "1a", 0.8004, 0.2034, 0.5501], ["O", "1a", 0.8341, 0.4883, 0.9963], ["O", "1a", 0.87, 0.2515, 0.169], ["O", "1a", 0.9087, 0.6571, 0.3202], ["O", "1a", 0.9158, 0.3525, 0.6706], ["O", "1a", 0.9401, 0.9398, 0.8111]], "relaxed_in": "r²SCAN+U (U = 1.7 eV on Mn and 1.4 eV on Ti)", "before_relaxation": {"source": "a calculated one from the Materials Project", "space_group": "P1", "cell": {"a": 8.682, "b": 8.716, "c": 8.795, "alpha": 88.59, "beta": 60.47, "gamma": 60.28}, "sites": [["Mg", "1a", 0, 0, 0], ["Mn", "1a", 0.1951, 0.3962, 0.1869], ["Mn", "1a", 0.2339, 0.8715, 0.638], ["Mn", "1a", 0.4832, 0.2538, 0.7618], ["Mn", "1a", 0.5137, 0.7333, 0.2225], ["Mn", "1a", 0.7468, 0.1198, 0.3601], ["Ti", "1a", 0.7984, 0.595, 0.7943], ["P", "1a", 0.2847, 0.4961, 0.4855], ["P", "1a", 0.2977, 0.6963, 0.9953], ["P", "1a", 0.6952, 0.7904, 0.4988], ["P", "1a", 0.713, 0.989, 0.9782], ["P", "1a", 0.9927, 0.2096, 0.5023], ["P", "1a", 0.9969, 0.2982, 0.9972], ["O", "1a", 0.0494, 0.5869, 0.6529], ["O", "1a", 0.0815, 0.2602, 0.3246], ["O", "1a", 0.093, 0.8631, 0.1598], ["O", "1a", 0.1186, 0.133, 0.8317], ["O", "1a", 0.1661, 0.3193, 0.9949], ["O", "1a", 0.183, 0.0152, 0.4701], ["O", "1a", 0.2935, 0.7503, 0.8254], ["O", "1a", 0.3153, 0.5102, 0.9925], ["O", "1a", 0.317, 0.4036, 0.3167], ["O", "1a", 0.3302, 0.6485, 0.4426], ["O", "1a", 0.4277, 0.3547, 0.5428], ["O", "1a", 0.4913, 0.6672, 0.9933], ["O", "1a", 0.5273, 0.7943, 0.468], ["O", "1a", 0.5392, 0.1488, 0.9637], ["O", "1a", 0.6378, 0.9873, 0.5497], ["O", "1a", 0.6786, 0.7176, 0.6667], ["O", "1a", 0.6882, 0.8226, 0.9833], ["O", "1a", 0.7121, 0.0331, 0.1479], ["O", "1a", 0.8003, 0.2033, 0.5486], ["O", "1a", 0.8341, 0.4868, 0.9942], ["O", "1a", 0.8713, 0.2512, 0.1659], ["O", "1a", 0.9085, 0.6582, 0.3241], ["O", "1a", 0.9142, 0.3555, 0.667], ["O", "1a", 0.9373, 0.9403, 0.8141]]}}, "notes_on_the_results": {"notes": ["Through its 6 O, Mg shares faces with 2 Mn, and edges with 3 P. Through its 6 O, each Mn shares faces with 0 to 1 Mg, 1 to 2 Mn and 0 to 1 Ti, and corners with 6 P. Through its 6 O, Ti shares a face with 1 Mn, and corners with 6 P. Through their 4 O, P1, P3 and P5 each share corners with 5 Mn and 1 Ti. Through their 4 O, P2, P4 and P6 each share an edge with 1 Mg, and corners with 5 Mn and 1 Ti.", "No other structure of this formula was found to lie lower.", "The magnetic order is undecided, since the lowest states are too close to rank with confidence.", "Occupations of the d shells' natural orbitals, out of 1 for each spin, with U = 1.7 eV on Mn and 1.4 eV on Ti: Mn1, majority 0.99 × 3, 0.98, 0.41 and minority 0.22, 0.13, 0.08, 0.06 × 2; Mn2, majority 1.00 × 2, 0.99 × 2, 0.44 and minority 0.21, 0.13, 0.09, 0.07, 0.06; Mn3, majority 1.00 × 2, 0.99 × 3 and minority 0.08, 0.06, 0.02 × 3; Mn4, majority 1.00 × 2, 0.99 × 3 and minority 0.07, 0.06, 0.02 × 2, 0.01. Other sites are left out.", "The electrons with a U may settle in several states, and this is the lowest that a search found in this cell.", "The band gap runs from the top of the valence bands at the zone-boundary point k = (0, 0.5, 0) in the minority spin to the bottom of the conduction bands at the zone-boundary point k = (0.5, 0, 0) in the other. The least direct gap within one spin lies at a point near k = (0.55, 0.43, 0.48). Here k is in the reciprocal axes of the conventional cell."]}, "run_times": {"relaxation_and_ground_state": ["The learned potential PET-OMat, first guess at the structure, which DFT may not use (37 atoms): 21 s on 4 vCPUs (AMD EPYC).", "r²SCAN+U single point, 60 runs (spin-polarised): from 12 s (37 atoms, 3×3×3 k-mesh, light settings) to 6.8 min (37 atoms, 192 k-points) on 16 vCPUs, summing to 72 min.", "r²SCAN+U search for the lowest filling of the orbitals, 2 runs (37 atoms, 8 k-points, spin-polarised, light settings): 23 to 32 s each on 16 vCPUs.", "r²SCAN+U relaxation, 3 runs (spin-polarised): from 2.2 min (37 atoms, 48 k-points, 7 steps) to 4.2 min (74 atoms, 24 k-points, 7 steps) on 16 vCPUs (Intel Xeon), summing to 8.8 min.", "r²SCAN+U single point with band energies, 3 runs (37 atoms, 90 k-points, spin-polarised): from 2.3 min (bands at 15 k-points) to 5.4 min (bands at 198 k-points) on 16 vCPUs (Intel Xeon), summing to 11 min.", "Together these used 25 vCPU-hours."]}}